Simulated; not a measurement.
{"formula": "Ga2SeS", "space_group": "P-3m1", "property": "Bader charges", "method": {"name": "r²SCAN+rVV10, with Bader's analysis of the density", "program": "our DFT code", "known_error": "In our tests on over 100 crystals, our DFT code's and VASP's mean charges of an element differed by 0.01 e in the median, and by about 0.3 e at most, in perchlorates, where our DFT code's match a calculation with all the electrons."}, "notes": ["Sites are numbered by element in the order of the structure's list, and are given only where an element's atoms differ by 0.05 e or more.", "A Bader charge is not an oxidation state: in a salt it's usually smaller, and in an alloy it also counts how the atoms share the space.", "Our own script averages the atoms' charges, and gives any maximum of the density on a bond between two like atoms of a non-metal or metalloid to those atoms.", "The remaining notes are on the crystal's structure and ground state.", "The gap in r²SCAN+rVV10 is typically 20 to 30% too narrow, by our tests."], "values": {"mean_charges_e": {"Ga": 0.81, "Se": -0.73, "S": -0.89}, "charges_of_unlike_sites_e": {"Ga1": 0.89, "Ga2": 0.72}, "mean_basin_volumes_Å3": {"Ga": 16.4, "Se": 30.8, "S": 28.7}}, "structure": {"cell": {"a": 3.668, "c": 15.828}, "sites": [["Ga", "2d", "1/3", "2/3", 0.1655], ["Ga", "2d", "1/3", "2/3", 0.3193], ["Se", "2d", "1/3", "2/3", 0.6051], ["S", "2d", "1/3", "2/3", 0.8996]], "relaxed_in": "r²SCAN+rVV10", "starting_structure": "a calculated one from the Materials Project"}, "ground_state": {"method": "r²SCAN+rVV10", "program": "our DFT code", "energy_above_hull_meV_per_atom": 11, "magnetic_order": "none"}, "run_times": {"this_property": ["Our DFT code, r²SCAN+rVV10 single point with Bader charges (8 atoms, 300 k-points): 18 s on 4 vCPUs (AMD EPYC)."]}}